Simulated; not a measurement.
{"formula": "Ca2La2Ru", "space_group": "P4/mmm", "property": "Bader charges", "method": {"name": "r²SCAN, with Bader's analysis of the density", "program": "our DFT code", "known_error": "In our tests on over 100 crystals, our DFT code's and VASP's mean charges of an element differed by 0.01 e in the median, and by about 0.3 e at most, in perchlorates, where our DFT code's match a calculation with all the electrons."}, "notes": ["Sites are numbered by element in the order of the structure's list, and are given only where an element's atoms differ by 0.05 e or more.", "A Bader charge is not an oxidation state: in a salt it's usually smaller, and in an alloy it also counts how the atoms share the space.", "Our own script averages the atoms' charges, and gives any maximum of the density on a bond between two like atoms of a non-metal or metalloid to those atoms.", "Electrons between the atoms, as in an electride, count as an atom's unless the density has a maximum there."], "structure": {"cell": {"a": 5.454, "c": 5.995}, "sites": [["Ca", "1a", 0, 0, 0], ["Ca", "1c", 0.5, 0.5, 0], ["La", "2e", 0, 0.5, 0.5], ["Ru", "1b", 0, 0, 0.5]], "relaxed_in": "r²SCAN", "starting_structure": "a calculated one from the Alexandria database"}, "values": {"mean_charges_e": {"Ca": 0.76, "La": 0.47, "Ru": -2.46}, "charges_of_unlike_sites_e": {"Ca1": 1.18, "Ca2": 0.33}, "mean_basin_volumes_Å3": {"Ca": 28.3, "La": 38.5, "Ru": 44.7}}, "ground_state": {"method": "r²SCAN", "program": "our DFT code", "energy_above_hull_meV_per_atom": 49, "magnetic_order": "none"}, "run_times": {"this_property": ["Our DFT code, r²SCAN single point with Bader charges (5 atoms, 490 k-points): 14 s on 4 vCPUs (AMD EPYC)."]}}